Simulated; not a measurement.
{"formula": "Na3CrCl6", "space_group": "P-31c", "property": "relaxed structure and formation energy", "method": {"name": "r²SCAN+U (U = 1 eV on Cr)", "program": "dft", "known_error": "On oxides and halides with a U in our tests, it missed measured formation enthalpies by 0.03 eV per atom and volumes by 1% on average. Its competing phases and elements may have used any of our builds. Put on one zero, their energies agreed within 0.13 meV per atom in nine of ten, but about one magnetic run in fifty ended in another state."}, "notes": ["A learned potential took the relaxation's first steps, and DFT finished it. No distortion of lower symmetry was looked for, except any that an order of spins or orbitals brings, so the crystal may be unstable against one.", "The hull is built from a list of measured and predicted phases of these elements, in the same method. Most of those were relaxed by a learned potential and then loosely by DFT, which in a few left the potential's cell as it was.", "The energies of the metals with a U, and of O₂, F₂ and Cl₂, each have a shift that is fitted to measured formation enthalpies.", "A label such as Na1 counts that element's sites, in the structure's order.", "The formation energy is relative to bcc Na, Cr's fitted energy and Cl₂'s fitted energy.", "Our list of phases has no other structure of this formula, so none was compared.", "In our tests on five chlorides and bromides, the gap in r²SCAN with a U was up to 1.5 eV too narrow.", "r²SCAN+U can choose the wrong magnetic order, or give one to a crystal that really has none."], "caution": "Some of these results are doubtful; see the notes after them.", "structure": {"cell": {"a": 6.801, "c": 12.055}, "sites": [["Na", "2a", 0, 0, 0.25], ["Na", "4f", "1/3", "2/3", 0.5408], ["Cr", "2c", "1/3", "2/3", 0.25], ["Cl", "12i", 0.0562, 0.379, 0.1344]], "relaxed_in": "r²SCAN+U (U = 1 eV on Cr)", "before_relaxation": {"source": "a calculated one from the Materials Project", "space_group": "P-31c", "cell": {"a": 6.783, "c": 11.974}, "sites": [["Na", "2a", 0, 0, 0.25], ["Na", "4f", "1/3", "2/3", 0.5431], ["Cr", "2c", "1/3", "2/3", 0.25], ["Cl", "12i", 0.0567, 0.3792, 0.1338]]}}, "values": {"formation_energy_eV_per_atom": -1.818, "energy_above_hull_meV_per_atom": 2, "band_gap_eV": 3.08, "gap_is_direct": false, "least_direct_gap_eV": 3.1, "density_g_per_cm3": 2.29, "volume_Å3_per_atom": 24.14, "magnetic_order": "ferromagnetic", "kind_of_order_is_decided_in_this_method": false, "net_moment_μB_per_formula_unit": 3.0, "dimensions_of_bonding": 3, "is_polar": false, "nearest_neighbours_Å": {"Cr–Cl": 2.37, "Na–Cl": 2.75}, "neighbours": {"Na1": "6 Cl at 2.78 Å [NaCl₆ octahedron, angles 73 to 97°]", "Na2": "6 Cl (3 at 2.75 and 3 at 2.86 Å) [NaCl₆ octahedron, angles 71 to 104°]", "Cr": "6 Cl at 2.37 Å [CrCl₆ octahedron]", "Cl": "1 Cr at 2.37 Å and 3 Na (1 at 2.75, 1 at 2.78 and 1 at 2.86 Å)"}, "shortest_distances_of_other_pairs_Å": {"Na–Cr": 3.51}, "lowest_mixture_of_other_formulas": [{"formula": "NaCl", "space_group": "Fm-3m", "share_of_atoms": 0.6, "formation_energy_eV_per_atom": -2.086, "structure_is_from": "the Materials Project"}, {"formula": "CrCl3", "space_group": "R-3", "share_of_atoms": 0.4, "formation_energy_eV_per_atom": -1.42, "structure_is_from": "the Materials Project"}], "energy_above_that_mixture_meV_per_atom": 2}, "measured": ["Measured: formation enthalpy -415.7 kcal/mol."], "notes_on_the_results": {"notes": ["The lowest orders that were compared lie within 1 meV per magnetic atom of each other, so in this method the crystal would order only below about 10 K, if at all, unless other pairs of spins couple more strongly.", "Through its 6 Cl, Na1 shares edges with 3 Cr, and corners with 12 Na (Na–Cl–Na 115 to 138°). Through its 6 Cl, Na2 shares a face with 1 Cr, edges with 3 Na, and corners with 6 Na (Na–Cl–Na 115 to 138°) and 3 Cr. Through its 6 Cl, Cr shares faces with 2 Na, edges with 3 Na, and corners with 6 Na.", "The relaxed crystal is itself among the listed phases, one from the Materials Project, and the Materials Project or the COD lists a sample in its space group.", "The magnetic order is undecided, since the lowest states are too close to rank with confidence.", "The gap depends on the order: in r²SCAN+U and on the same k-points, another state, with opposed spins and no net moment, has a gap that is 0.05 eV wider.", "Occupations of the d shells' natural orbitals, out of 1 for each spin, with U = 1 eV on Cr: Cr, majority 0.99, 0.98 × 2, 0.37 × 2 and minority 0.25 × 2, 0.08 × 3.", "The band gap is indirect, from a point near k = (0.5, 0, 0.25) to a point near k = (0.67, −0.33, 0.33). Both edges of the gap belong to the majority spin. The least direct gap within one spin lies at a point near k = (0.67, −0.33, 0.32). Here k is in the reciprocal axes of the conventional cell."]}, "run_times": {"relaxation_and_ground_state": ["r²SCAN+U single point, 3 runs (20 atoms, 32 k-points, spin-polarised): from 17 s to 21 s (light settings) on 4 vCPUs (AMD EPYC), summing to 55 s.", "r²SCAN+U single point, 7 runs (spin-polarised): from 10 s (20 atoms, 75 k-points) to 30 s (40 atoms, 54 k-points) on 16 vCPUs (AMD EPYC), summing to 2.0 min.", "r²SCAN+U relaxation (20 atoms, 32 k-points, spin-polarised, 5 steps): 13 s on 16 vCPUs (AMD EPYC).", "r²SCAN+U single point (20 atoms, 32 k-points, light settings): 17 s on 4 vCPUs (AMD EPYC).", "r²SCAN+U single point with band energies, 2 runs (20 atoms, 108 k-points, spin-polarised): 14 s (bands at 19 k-points) and 16 s (bands at 26 k-points) on 16 vCPUs (AMD EPYC).", "Together these used 48 vCPU-minutes."]}}